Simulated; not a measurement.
{"formula": "Sr3Mg3In8", "space_group": "Immm", "property": "electric field gradients and quadrupole couplings", "method": {"name": "r²SCAN", "program": "dft", "known_error": "In our tests on 74 crystals, 83 quadrupole couplings of various elements lay typically 10% from the measured ones, and within 25% four times in five, though small ones can be far off."}, "notes": ["The gradients are for atoms at rest. Vzz is the tensor's principal value of largest size. A coupling is the size of eQVzz/h, for the isotope's tabulated quadrupole moment Q (Stone, IAEA, INDC(NDS)-0833, 2021). A site's number counts its element's sites in the structure's order.", "Spin–orbit coupling is left out, which can move the gradients at and beside In. In our tests it moved some heavy elements' by next to nothing, and Bi's in Bi₂Se₃ by over half."], "caution": "Some of these results are doubtful; see the notes after them.", "structure": {"cell": {"a": 4.864, "b": 10.903, "c": 14.477}, "sites": [["Sr", "2a", 0, 0, 0], ["Sr", "4i", 0, 0, 0.2967], ["Mg", "2d", 0.5, 0, 0.5], ["Mg", "4h", 0, 0.1882, 0.5], ["In", "8l", 0, 0.2864, 0.1401], ["In", "8l", 0, 0.3657, 0.3429]], "relaxed_in": "r²SCAN", "starting_structure": "a calculated one from the Alexandria database"}, "values": {"sites": {"Sr1": {"Vzz_1e21_V_per_m2": 0.95, "asymmetry": 0.01, "isotope": "87Sr", "quadrupole_coupling_size_MHz": 7.0, "highest_NQR_line_MHz": 1.17}, "Sr2": {"Vzz_1e21_V_per_m2": -1.75, "asymmetry": 0.62, "isotope": "87Sr", "quadrupole_coupling_size_MHz": 12.9, "highest_NQR_line_MHz": 2.08}, "Mg1": {"Vzz_1e21_V_per_m2": -0.23, "asymmetry": 0.95, "isotope": "25Mg", "quadrupole_coupling_size_MHz": 1.13, "highest_NQR_line_MHz": 0.301}, "Mg2": {"Vzz_1e21_V_per_m2": 0.26, "asymmetry": 0.21, "isotope": "25Mg", "quadrupole_coupling_size_MHz": 1.27, "highest_NQR_line_MHz": 0.378}, "In1": {"Vzz_1e21_V_per_m2": 7.06, "asymmetry": 0.73, "Vzz_axis": "along c", "isotope": "115In", "quadrupole_coupling_size_MHz": 132, "highest_NQR_line_MHz": 21.0}, "In2": {"Vzz_1e21_V_per_m2": 3.33, "asymmetry": 0.95, "Vzz_axis": "at 52° to its shortest bond (to In)", "isotope": "115In", "quadrupole_coupling_size_MHz": 62.1, "highest_NQR_line_MHz": 9.55}}}, "ground_state": {"method": "r²SCAN", "program": "dft", "energy_above_hull_meV_per_atom": 13, "magnetic_order": "none"}, "notes_on_the_results": {"notes": ["At In2, a coarser mesh of k-points changes the gradient by 7%.", "By Löwdin's projections, In1's p orbital along the axis of Vzz holds 0.75 electrons, and the two across it 0.84 each on average; In2's p orbital along the axis of Vzz holds 0.72 electrons, and the two across it 0.79 each on average. These counts move charge from anions to cations, so they compare only between sites with like neighbours, and to about 0.03 electron. In our tests an imbalance of under 0.2 electron followed the gradient poorly.", "At Sr1, Sr2, Mg1 and Mg2, a coarser mesh of k-points may change the gradient by up to a quarter, or by 0.04 × 10²¹ V/m² where it is small.", "Where the asymmetry is near 1, Vzz's sign and axis say little."]}, "run_times": {"this_property": ["r²SCAN single point with electric field gradients, 2 runs (14 atoms): 11 s (288 k-points) and 21 s (640 k-points) on 16 vCPUs (AMD EPYC).", "r²SCAN single point (14 atoms, 288 k-points): 18 s on 16 vCPUs (AMD EPYC).", "Together these used 13 vCPU-minutes."]}}